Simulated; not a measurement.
{"step": "Al(C2H5)(Cp)* → Al(Cp)* + C2H5*", "abbreviations": {"Cp": "cyclopentadienyl, C5H5"}, "face": "D0₂₃-ZrAl₃(110)", "about": "Part of a network of reactions for the thermal atomic layer deposition of ZrAl3 on itself. The slab was cut from the crystal at rev-vdW-DF2's lattice (a = 4.007, c = 17.296 Å), and is 8.6 Å thick, with its lowest 57% of atoms held and Al outermost. In rev-vdW-DF2 it had the lowest surface energy of 26 endings of 5 low-index faces that aren't polar, each in its smallest cell, at chemical potentials midway between those of the film's equilibria with its two neighbouring solids. In rev-vdW-DF2's tests of this slab with Cl, CO and an adatom, a finer k-mesh than the energies' moved an energy of adsorption by up to 0.03 eV (1.9%), a wider cell (where the site was the same) by 0.01 eV (0.7%), and more held layers by 0.05 eV (3.6%), where the percentages are of those energies' mean size. The film is taken to be this form of the crystal, though it may grow in another, or be amorphous.", "method": "Plane-wave PAW DFT in our DFT code. rev-vdW-DF2 made the structures and vibrations, from starts that learned potentials proposed, and r²SCAN+rVV10, optB88-vdW and RPBE are single points on those structures. optB88-vdW is close kin to rev-vdW-DF2, so their agreement shows little, and RPBE has no dispersion, so it binds large fragments too weakly. A star marks what is adsorbed. Each fragment is alone in its cell on a clean face, where a film that grows is crowded and rough. Energies are electronic, with no zero-point energy unless they say so. The slab is Al66Zr18, with its lowest 48 atoms held, in a cell of 1.47 nm² by 25 Å, with a dipole correction. Its k-mesh is 2×2 shifted for structures and 3×3 shifted for energies, which are extrapolated from a Gaussian smearing of 0.2 eV. Each energy had a search for lower electronic states. rev-vdW-DF2's also tested for a magnet, and the other methods have spin only where it found one. Wavenumbers are with the slab held still, so by the reduced mass the stretch of a bond to one of its atoms is too low, by up to about half where that atom is much the lighter. Reactants and products are each at their lowest found, and apart, from runs that aren't among those timed here. Atoms count as bonded within 1.22 times the sum of their covalent radii plus 0.1 Å, and hollows of different stacking aren't told apart.", "search": "The learned potential PET-MAD began 18 scans and 40 guesses with the bonds half made, and refined the lowest, which it also tried at 24 other places. Another learned potential climbed from 32 copies of the lowest tops. DFT tried 4 of the lowest paths, and a lower one may exist. Moves between sites and conformers are taken to be faster than the step. One calculator jumped between all these structures, which is the likely cause of any warning on its trajectory's energy.", "known_errors": ["Against 15 barriers of small molecules on Ru, Rh, Ir and NiAl, derived from measurements (three are those of functionals that match molecular beams, one of them RPBE), the mean absolute error was 0.41 eV (46% of the mean size) in rev-vdW-DF2, 0.50 (55%) in r²SCAN+rVV10, 0.35 (39%) in optB88-vdW and 0.16 (18%) in RPBE. On average rev-vdW-DF2 put the 7 from the gas 0.56 eV (77%) too low, the 5 splittings on the surface 0.29 eV (31%) too low and the 3 recombinations 0.28 eV (22%) too high. In rev-vdW-DF2, 29 differences between them of over 0.2 eV (0.87 on average) were 58% off, and 86% had the right sign. So rev-vdW-DF2 missed our pass mark (0.2 eV and 25%, with differences under 50% off and 85% right in sign). RPBE met it. Trends between faces are barely tested. No measured case had a halogen, a precursor or a large ligand, or was on Mo or a silicide.", "In all 26 whole reactions that were checked against tabulated enthalpies (of metal halides, carbonyls and RuO₄), all four methods put the way from the gaseous precursor to the film too far uphill, by a mean 1.6 to 1.9 eV a molecule (47% to 57% of the mean size). Their spread doesn't show this error, and how it's shared among the steps is unknown.", "A random 162 steps were searched again on PET-MAD alone, about three times as hard and from another seed. In rev-vdW-DF2 its top was over 0.1 eV lower (about 14% of a typical barrier) in 24, and that much higher in 11. Only 10 of the lower ones were converged saddles that lead to the products, and those were at most 0.5 eV lower.", "As a test of the program alone, VASP made r²SCAN+rVV10 single points on the same structures for 1099 steps of smaller fragments without spin. Its barriers differed from our DFT code's by a mean 0.004 eV (0.6% of their mean size), and by at most 0.03."], "outcome": "On the lowest proposed path DFT found no saddle, and its start relaxed straight to the products. The top is no stationary point: DFT relaxed it with its reacting coordinates held where PET-MAD's path was highest, and with springs on any other bond within the adsorbate that was about to part.", "top_above_the_reactants_eV": {"rev-vdW-DF2": -0.03, "r²SCAN+rVV10": -0.01, "optB88-vdW": -0.02, "RPBE": -0.03, "range": "0.02 eV, of values near zero (0.02 eV without RPBE)"}, "reaction_energy_eV": {"rev-vdW-DF2": -0.11, "r²SCAN+rVV10": -0.15, "optB88-vdW": -0.08, "RPBE": -0.37, "range": "0.29 eV, 163% of their mean size (0.07 eV without RPBE)", "signs": "agree"}, "rates": {"about": "By transition-state theory, at kT/h over the highest in free energy of the top and the two sides, with no tunnelling, diffusion or count of equivalent paths. Where two fragments meet, a constant is per site, and is to be multiplied by both coverages. The adsorbate's atoms vibrate harmonically on a rigid slab, with imaginary modes and those under 50 cm⁻¹ raised to that, which understates the entropy of what is loosely bound.", "°C": [200, 300, 400], "forward": {"rev-vdW-DF2_zero_point_change_to_the_top_eV": -0.01, "rev-vdW-DF2_prefactor_over_the_top_at_300_°C_per_s": "2.7e+12", "log10_rate_constant_per_s": {"rev-vdW-DF2": [12.8, 12.8, 12.7], "r²SCAN+rVV10": [12.6, 12.6, 12.6], "optB88-vdW": [12.7, 12.7, 12.6], "RPBE": [12.9, 12.8, 12.8], "range": [0.3, 0.2, 0.2], "range_without_RPBE": [0.2, 0.2, 0.1]}}, "backward": {"rev-vdW-DF2_zero_point_change_to_the_top_eV": -0.02, "rev-vdW-DF2_prefactor_over_the_top_at_300_°C_per_s": "4.7e+11", "log10_rate_constant_per_s": {"rev-vdW-DF2": [11.0, 11.1, 11.2], "r²SCAN+rVV10": [10.4, 10.6, 10.8], "optB88-vdW": [11.2, 11.3, 11.4], "RPBE": [8.4, 8.9, 9.4], "range": [2.8, 2.4, 2.0], "range_without_RPBE": [0.8, 0.7, 0.6]}}}, "in_rev-vdW-DF2": {"apart": {"Al(C2H5)(Cp)*": "Al to 2 Al and 1 Zr; C to 1 Al", "Al(Cp)*": "Al to 4 Al and 1 Zr", "C2H5*": "C to 1 Al"}, "along_the_path": {"top": {"eV_against_the_top_on_the_structures_mesh": 0.0, "parting_Al1–C2_Å": 2.91, "bonded": "Al to 4 Al and 1 Zr; C to 1 Al"}, "after": {"eV_against_the_top_on_the_structures_mesh": -0.09, "parting_Al1–C2_Å": 3.69, "bonded": "Al to 4 Al and 1 Zr; C to 1 Al"}}, "at_the_top": {"bonds_to_the_slab_Å": {"Al1–Zr(s)": [2.63], "Al1–Al(s)": [2.82, 2.94, 2.96, 2.97], "C2–Al(s)": [2.06]}, "own_bonds_Å": {"C2–C5": 1.53, "Al1–C11": 2.07, "C9–C11": 1.45, "Al1–C13": 2.53, "C11–C13": 1.46, "C13–C15": 1.4, "C9–C17": 1.4, "C15–C17": 1.43}, "bader_charge_e": -0.88, "bader_charges_e": {"Al1": 0.58, "C2": -0.65, "C5": 0.02, "C9": -0.12, "C11": -0.51, "C13": -0.14, "C15": -0.08, "C17": -0.13}, "work_function_eV": {"clean": 4.21, "with_it": 3.85}, "d_band_centre_of_the_bonded_atoms_when_clean_eV": 1.24, "largest_move_of_a_slab_atom_Å": 0.26, "wavenumbers_cm-1": "34 47 63 71 76 99 112 139 157 188 200 222 237 414 428 554 586 627 740 758 771 818 821 854 870 889 922 975 977 991 1050 1056 1100 1144 1192 1237 1311 1358 1359 1399 1401 1433 1438 1447 2878 2887 2907 2936 2982 3087 3100 3112 3121 3127", "structure_Å": "Al1 0.00 0.00 1.15; C2 2.64 -0.44 2.28; H3 2.05 0.40 2.70; H4 3.68 -0.11 2.45; C5 2.39 -1.74 3.06; H6 2.48 -1.59 4.15; H7 1.39 -2.16 2.86; H8 3.11 -2.52 2.76; C9 -2.08 -0.06 2.74; H10 -2.56 -1.03 2.74; C11 -0.70 0.19 3.09; H12 -0.09 -0.49 3.69; C13 -0.51 1.63 3.01; H14 0.41 2.16 3.26; C15 -1.71 2.21 2.61; H16 -1.89 3.27 2.44; C17 -2.68 1.17 2.44; H18 -3.72 1.32 2.17; Zr(s) 0.06 -0.10 -1.48; Al(s) 2.59 -0.65 0.23; Al(s) 0.57 -2.65 0.00; Al(s) -2.57 0.43 -0.28; Al(s) -0.50 2.53 -0.31"}}, "notes": ["In RPBE the top lies below the reactants or the products, so the barrier is only the rise to the higher of those."], "run_times": ["a search for a fragment's poses with the learned potential PET-MAD (102 atoms): 907 s on 16 vCPUs (Intel Xeon).", "a search for a step's saddles with the learned potential PET-MAD (102 atoms): 1,915 s on 16 vCPUs (Intel Xeon).", "rev-vdW-DF2 search for a saddle and its ends in our DFT code, with the learned potential PET-MAD choosing the steps, 2 runs (102 atoms): 131 to 927 s each on 16 vCPUs (AMD EPYC).", "rev-vdW-DF2 relaxation of a slab in our DFT code (84 atoms): 34 s on 16 vCPUs (Intel Xeon).", "rev-vdW-DF2 single point on a slab in our DFT code, with a search for lower electronic states, 3 runs (84 to 102 atoms): 63 to 755 s each on 16 vCPUs (AMD EPYC, Intel Xeon).", "r²SCAN+rVV10 single point on a slab in our DFT code, with a search for lower electronic states, 2 runs (84 to 102 atoms): 99 to 107 s each on 16 vCPUs (AMD EPYC).", "optB88-vdW single point on a slab in our DFT code, with a search for lower electronic states, 2 runs (84 to 102 atoms): 56 to 57 s each on 16 vCPUs (AMD EPYC).", "RPBE single point on a slab in our DFT code, with a search for lower electronic states, 2 runs (84 to 102 atoms): 31 to 40 s each on 16 vCPUs (AMD EPYC).", "searches for saddles and their ends with a learned potential, and not DFT (102 atoms): 34 s on one shared H100.", "rev-vdW-DF2 force constants of an adsorbate by finite differences in our DFT code, 3 runs (102 atoms): 450 to 890 s each on 16 vCPUs (AMD EPYC, Intel Xeon)."]}